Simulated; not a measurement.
{"film": "amorphous In–Ga–Zn oxide (In:Ga:Zn = 3:1:1)", "defect": "one added H", "method": "Plane-wave PAW DFT in VASP 6.6.1, with the potentials In_d, Ga_d_GW, Zn, O and H, at 450 eV, in a periodic amorphous cell of about 72 metal atoms, made self-consistent at the one k-point (¼, ¼, ¼). Each run begins with a rough one in PBEsol, which in a charged cell gives a BRMIX warning, as it starts from neutral atoms. Every run is a single point at a structure that r²SCAN relaxed in our DFT code, in a cell that a learned potential had quenched. A defect's structure is a minimum from a search about one site. It needn't be the lowest there, nor its charge the stable one. The cell has one defect for about 100 O, and a uniform background cancels any charge. Its O are matched to the perfect film's by the least movement, which also names any vacant site, and a distance from the defect is from the nearest of that site and its H. r²SCAN and LAK are meta-GGAs, and HSE06 is a screened hybrid. A quadrupole coupling, as NMR sees it, is C_Q = eQV_zz/h, where V_zz is the largest principal value in size of the electric field gradient at the nucleus, with the atoms at rest and no spin. η is that tensor's asymmetry, from 0 to 1, and near 1 the sign of C_Q means little. Q is 2.85783 for ²H, −25.58 for ¹⁷O, 772 for ¹¹⁵In, 107 for ⁷¹Ga and 122 for ⁶⁷Zn, in mb (Pyykkö, Mol. Phys. 116, 1328, 2018), the last good to 8%. The cores are frozen, so their polarisation is left out. The atoms described are any H, any hydroxyl's O, the nearest metal to any H on metal and, where electrons are trapped, the nearby metal or pair of metals whose spheres gain most s electrons in r²SCAN. Beside an H, those must also match the metals that hold the electrons in our DFT code. If that leaves no O or no metal, the most changed one is added, which is that within 4 Å whose 1s level the defect moves most, up or down. In, Ga and Zn count as bonded to O within 2.65, 2.35 and 2.5 Å, and to H within 2.45, 2.2 and 2.25, and H to O within 1.3.", "film's_making": "The film is modelled by 8 cubic, periodic and stoichiometric cells of 168 atoms, with no surface and no hydrogen of their own. A learned potential cooled each from a melt, at 10 K/ps from 1,900 to 700 K, at no pressure. r²SCAN relaxed the cells to zero pressure, though a cube keeps a shear stress of about 1 GPa, and aged them: it put a vacancy (neutral, and +2) or a proton at each O, or a hydride beside each metal atom, relaxed, undid that and relaxed again, and kept any form that was over 0.04 eV lower with no O–O or metal–metal bond. A wider search can still find lower ones. A sputtered or ALD film isn't made so, and its structure may differ.", "known_errors": "Against PySCF's r²SCAN with all electrons in 11 small molecules, the gradients at In, Ga and Zn were on average 10 to 12% too small with the usual potentials, and 2 to 4% with semicore ones, which free the next s and p shells. With either they were about 4% too small at O, and 3% too large at H. In four cells of amorphous InGaZnO₄, semicore potentials raised In's by 10%, Ga's by 9% and Zn's by 4%. No value here is corrected for that. In five defects' cells with the usual potentials, a cutoff of 600 eV or four k-points moved an element's in r²SCAN by under 1% on average. No larger cell was tried, and no second code has repeated a film.", "lab_check": "Against seven measured couplings of Zn, Ga and O in crystalline oxides and hydroxides, r²SCAN's median miss was 20%, which misses our bar of 15%, LAK's 20% and HSE06's 18%. r²SCAN's were 20 to 26% too small at three Ga, 43% at the one Zn, and up to 17% too large at three O. With semicore potentials, which we tried afterwards, its median miss was 18%. We found none at In or H, or in a film.", "series": "Quadrupole couplings: added H atoms in amorphous In–Ga–Zn oxide (In:Ga:Zn = 3:1:1)", "cell": {"name": "cell 5, site 99", "atoms_with_no_defect": "In42 Ga14 Zn14 O98", "side_Å": 13.07, "film's_density_g/cm³": 6.27}, "charge": "+1", "hydrogen_is": "a hydroxyl", "atoms_within_4_Å_of_the_defect_or_described_below,_by_their_numbers_in_this_cell,_xyz_in_Å": "H 168: 0.00 0.00 0.00; O 99: -0.10 -0.63 0.78; O 164: 0.56 1.06 -1.11; O 113: -1.90 0.13 -0.99; In 16: 1.99 -0.98 1.43; Ga 53: -1.15 1.91 -1.51; O 167: 1.94 -1.80 -0.51; In 34: -0.77 0.49 2.54; In 14: 1.46 -0.55 -2.29; In 40: -0.18 -2.79 -0.27; Ga 44: -2.77 -0.82 0.32; In 6: 2.25 2.03 -0.28; O 148: -0.18 -2.05 -2.28; O 144: 2.92 0.87 1.28; O 89: -2.70 -0.11 1.98; O 121: 0.73 -0.80 3.21; O 79: -1.69 3.00 -0.08; In 26: -1.71 -0.71 -2.92; O 112: -2.25 -2.61 0.25; O 77: -0.30 2.55 2.60; O 163: 3.18 0.83 -1.93; O 82: 0.00 0.09 -3.93", "nuclei": [{"nucleus": "²H of atom 168", "is": "a hydroxyl's H", "neighbours_(and_how_many_O_each_metal_has)": "nearest O at 1.003 and 1.63 Å; its O has In at 2.20 Å (5 O), In at 2.22 Å (5 O), In at 2.40 Å (6 O)", "C_Q_MHz": {"r²SCAN": 0.184, "LAK": 0.181, "HSE06": 0.184}, "η": {"r²SCAN": 0.09, "LAK": 0.09, "HSE06": 0.09}}, {"nucleus": "¹⁷O of atom 99", "is": "a hydroxyl's O", "neighbours_(and_how_many_O_each_metal_has)": "In at 2.20 Å (5 O), In at 2.22 Å (5 O), In at 2.40 Å (6 O); H at 1.003 Å", "from_the_defect_Å": 1.0, "in_the_perfect_film": "Zn at 2.10 Å (4 O), In at 2.10 Å (5 O), In at 2.18 Å (5 O), In at 2.24 Å (6 O)", "moved_from_there_Å": 0.89, "in_the_perfect_film_in_r²SCAN": {"C_Q_MHz": -1.86, "η": 0.77}, "C_Q_MHz": {"r²SCAN": -3.3, "LAK": -3.65, "HSE06": 3.28}, "η": {"r²SCAN": 0.99, "LAK": 0.87, "HSE06": 0.99}}, {"nucleus": "¹¹⁵In of atom 16", "is": "the most changed metal within 4 Å", "neighbours": "O at 2.07, 2.07, 2.11, 2.19 and 2.22 Å; nearest metal Zn at 3.06 Å", "from_the_defect_Å": 2.64, "in_the_perfect_film": "O at 2.06, 2.08, 2.10, 2.14 and 2.26 Å; nearest metal Zn at 3.02 Å", "moved_from_there_Å": 0.18, "in_the_perfect_film_in_r²SCAN": {"C_Q_MHz": -163, "η": 0.97}, "C_Q_MHz": {"r²SCAN": -179, "LAK": -178, "HSE06": -190}, "η": {"r²SCAN": 0.22, "LAK": 0.22, "HSE06": 0.2}}], "other_atoms_within_4_Å": {"columns": "the atom (and its neighbours), its distance from the defect in Å, C_Q in MHz in the perfect film in r²SCAN, the same here in r²SCAN, LAK and HSE06, and η here in r²SCAN", "rows": ["O 164 (In2Ga) 1.63 5.50 4.33 4.08 4.55 0.20", "O 113 (InGa2) 2.15 5.61 5.63 5.43 5.76 0.32", "Ga 53 (5 O) 2.69 11.1 9.9 10.0 10.3 0.84", "O 167 (In3Zn) 2.70 -2.22 -2.80 -2.68 -2.98 0.53", "In 34 (5 O) 2.70 366 204 200 216 0.31", "In 14 (6 O) 2.77 -122 -116 -115 -123 0.35", "In 40 (6 O) 2.81 -190 -189 -188 -200 0.36", "Ga 44 (4 O) 2.91 14.0 14.5 14.5 14.9 0.98", "In 6 (5 O) 3.04 168 170 167 180 0.49", "O 148 (In4) 3.08 -1.59 1.30 -1.23 1.38 0.91", "O 144 (In2Zn) 3.30 5.35 5.79 5.35 6.08 0.53", "O 89 (In2Ga) 3.35 5.85 5.88 5.51 6.08 0.45", "O 121 (In3Zn, was In3) 3.39 -4.01 -2.76 -2.54 -2.97 0.62", "O 79 (InGa2) 3.44 5.38 5.28 4.84 5.58 0.78", "In 26 (5 O) 3.46 -201 -174 -173 -188 0.86", "O 112 (In2Ga) 3.46 4.96 5.16 4.78 5.43 0.32", "O 77 (In4) 3.66 3.30 4.08 3.83 4.24 0.46", "O 163 (In2Ga2) 3.81 2.31 2.02 2.00 -2.05 0.98", "O 82 (In3Zn) 3.93 -1.42 -1.35 -1.22 -1.52 0.28"]}, "run_times": ["r²SCAN ground state, with core levels and field gradients, in VASP, 2 runs (168 to 169 atoms): 699 to 1,169 s each on 16 vCPUs (AMD EPYC).", "LAK ground state, with core levels and field gradients, in VASP (169 atoms): 540 s on 16 vCPUs (AMD EPYC).", "HSE06 ground state, with core levels and field gradients, in VASP (169 atoms): 3,935 s on 16 vCPUs (Intel Xeon)."]}